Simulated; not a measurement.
{"material": "ZrO2 with Al on 12.5% of the cation sites and Ta on 12.5% of the cation sites, stress-free", "series": ["Fluorite oxides with 4 Al on cation sites and 4 Ta on cation sites, in a cell of 32 formula units, stress-free: the host changes", "ZrO2 with n Al on cation sites and n Ta on cation sites, in a cell of 32 formula units, stress-free: the number n changes", "ZrO2 with 4 X on cation sites and 4 Ta on cation sites, in a cell of 32 formula units, stress-free: the element X changes"], "method": "Plane-wave PAW DFT in our DFT code, with static nuclei, in a neutral periodic cell of 32 formula units, Zr24Al4Ta4O64. Structures were searched with the learned potential PET-MAD, which also proposed the steps, and relaxed on r²SCAN+rVV10's forces at the k-point (¼, ¼, ¼). Values in r²SCAN, PBEsol and LDA are each relaxed again in that functional, on its own lattice, and HSE06's are single points on the r²SCAN+rVV10 structures. Energies, gaps and charges are taken on four k-points that include Γ, after a search for lower electronic states, which also tries spin in the main method, and in the others if the gap is narrow. A gap is between the last filled and the first empty level there, a defect's included. The smooth cutoff is centred at 570 eV, or 510 eV in HSE06. The cell's edges are free and its angles held. The polar phase's long axis is a, its polar and spacer layers alternate along b, and its polar axis is c. Space groups are those of the pure oxides. The starting state was tested for a plateau by relaxing its atoms further, towards 0.001 eV/Å, and then its cell if they moved, and any fall of over 0.5 meV per formula unit was kept. The reversed states and any minimum on a route weren't tested so. The cations are in one fixed quasi-random arrangement. Coordinations are Hoppe's effective ones, with their weighted bond lengths. The dopants' and vacancies' sites aren't searched again in the reversed state, so it can differ in energy. Uniform reversal is a climbing elastic band on which the rows of anions along c are held in step, as is the ions' net shift along a and b. The atoms are otherwise free. A barrier is its top over the starting state. That top wasn't tested for a second unstable direction, so a lower way may lie beside it. The polarisation is half the charge that a reversal moves along c, by Berry phases. Those phases, and the images' and the reversed state's energies, are at (¼, ¼, ¼). The steepest slope is the field along c at which the band's own path would run downhill throughout. Nothing is relaxed in a field, so it only estimates the intrinsic coercive field. Real films switch by nuclei and moving walls, at lower fields. The free path holds no atoms, and its barrier depends on the cell's size. It was searched with PET-MAD, on which its way between the saddles rests. The other methods have only the saddle that is highest in the main one.", "known_errors": ["The checks against measurements give mean differences, for r²SCAN+rVV10 unless another method is named. Our marks were set beforehand. A value's is in brackets, and changes between compositions or stresses have to be within 50% of their size, with 80% going the right way.", "The polarisation by the tetragonal route, against spontaneous ones inferred from Y-doped HfO2 films: 12% off on 3 values (mark 20%). This met our marks.", "That polarisation, against √3 times the remanent one of (111) HfO2 films with Ce, Y or Zr: 2.1 times as large on 5 values (mark 20%); the changes are 46% off; 2 of 2 go the right way. This missed our marks. A remanent value counts only the part of a film that is polar and switches.", "The steepest slope of a uniform reversal's energy against its polarisation, on the route where it's least, against the coercive fields along c of (111) HfO2 films with Ce, Y or Zr: 7.7 times as large on 5 values (mark 50%). This missed our marks. Films switch by nuclei and moving walls.", "Barriers have no measured values. Other dopants weren't checked, nor the effects of vacancies or strain.", "VASP's r²SCAN+rVV10 differs by 4% on 22 barriers (of 74 meV per formula unit on average).", "In undoped crystals, on 24 barriers (of 106 meV per formula unit on average), the differences from the RPA are 5% for r²SCAN+rVV10, 7% for r²SCAN, 5% for PBEsol, 9% for LDA and 12% for HSE06.", "The free path is searched twice, the second time harder, and the lower sound one is kept. ", "Our DFT code warns that the Berry phases' mesh is coarse, but 2×2×4 k-points changed 15 polarisations by 0.3% at most.", "Another quasi-random arrangement of the dopants changed 48 uniform barriers by 11% on average, and 37 meV per formula unit at most."], "doubts": ["Some of these results are doubtful; see the notes after them."], "starting_state": {"r²SCAN+rVV10": {"a_b_c_A": [5.304, 4.975, 5.04], "volume_per_cation_site_A3": 33.25, "by_element": {"Al": {"coordination": 5.4, "bond_A": 1.929, "bader_charge_e": 2.6}, "Zr": {"coordination": 6.3, "bond_A": 2.124, "bader_charge_e": 2.69}, "Ta": {"coordination": 6.0, "bond_A": 2.013, "bader_charge_e": 3.03}, "O": {"coordination": 3.0, "bond_A": 2.079, "bader_charge_e": -1.36}}, "mean_anion_shifts_from_fluorite_A": {"tetragonal_along_a": 0.415, "polar_along_c": 0.209, "antipolar_along_c": 0.273}}, "gap_eV": {"r²SCAN+rVV10": 4.07, "HSE06": 5.2}}, "uniform_reversal": {"by the tetragonal structure": {"motion": "The threefold oxygens go back through their fluorite sites, and the same layers end polar.", "no_band_to_a_reversed_state": "In r²SCAN+rVV10 the reversed state relaxed to a structure nearer to the tetragonal phase. It ended 0.34 Å rms from the pure tetragonal phase, with 0 atoms over 0.7 Å from its sites, and 47% of the way to the polar phase."}, "with the layers changing roles": {"motion": "The spacer layers turn polar as the polar ones turn into spacers. Halfway is the Pbcn structure, or the tetragonal one where the antipolar shift vanishes.", "barrier_meV_per_formula_unit": {"r²SCAN+rVV10": 23.4, "r²SCAN": 9.2, "PBEsol": 29.0, "HSE06": 4.0}, "HSE06_along_the_band": {"about": "The r²SCAN+rVV10 top is image 9, where the start is 0. HSE06 was run on each inner image whose r²SCAN+rVV10 energy over the start is positive and exceeds 80% of HSE06's at that top, and its highest counts as its top. Its own path wasn't relaxed.", "energy_by_image_meV_per_formula_unit": {"1": -0.9, "2": -0.5, "3": -3.3, "4": -6.9, "5": -9.8, "6": -11.1, "7": -10.0, "8": -2.5, "9": 0.8, "10": 4.0, "11": 2.1, "the band's end": 3.0}}, "polarisation_uC_per_cm2": {"r²SCAN+rVV10": 35.9, "r²SCAN": 32.1, "PBEsol": 37.8, "LDA": 44.6}, "steepest_slope_as_a_field_there_and_back_MV_per_cm": {"r²SCAN+rVV10": [5.0, 5.5], "r²SCAN": [3.7, 3.0], "PBEsol": [5.8, 5.7]}, "reversed_state's_energy_meV_per_formula_unit": {"r²SCAN+rVV10": 3.2, "r²SCAN": 1.6, "PBEsol": 5.3, "LDA": 7.2}, "no_field": "In LDA the band takes another way, or is too irregular for one.", "antipolar_shift_near_halfway_A": {"r²SCAN+rVV10": 0.33, "r²SCAN": 0.33, "PBEsol": 0.32, "LDA": 0.03}, "r²SCAN+rVV10": {"anions'_mean_travel_against_the_cations_A": 0.386, "effective_charge_of_an_anion_over_that_travel_e": -1.93, "images": {"charge_switched_uC_per_cm2": [0.0, 8.6, 17.0, 24.2, 29.4, 32.0, 35.2, 38.0, 40.5, 42.3, 52.5, 63.0, 71.7], "energy_meV_per_formula_unit": [0.0, 5.3, 13.6, 18.3, 20.7, 21.8, 22.5, 23.1, 23.6, 23.6, 19.9, 9.0, 3.2], "largest_force_left_eV_per_A": 0.05}}, "top": {"r²SCAN+rVV10": {"a_b_c_A": [5.473, 4.962, 5.066], "volume_per_cation_site_A3": 34.4, "by_element": {"Al": {"coordination": 5.4, "bond_A": 1.932, "bader_charge_e": 2.6}, "Zr": {"coordination": 5.6, "bond_A": 2.09, "bader_charge_e": 2.69}, "Ta": {"coordination": 5.6, "bond_A": 1.979, "bader_charge_e": 3.04}, "O": {"coordination": 2.7, "bond_A": 2.049, "bader_charge_e": -1.36}}, "mean_anion_shifts_from_fluorite_A": {"tetragonal_along_a": 0.489, "polar_along_c": -0.021, "antipolar_along_c": 0.291}}, "gap_eV": {"r²SCAN+rVV10": 4.32, "HSE06": 5.47}}}, "across the cation planes": {"motion": "The threefold oxygens go on through a plane of cations, by the Pbcm structure. That moves charge the opposite way to the other two routes.", "no_band_to_a_reversed_state": "In r²SCAN+rVV10 the reversed state relaxed to a structure nearer to the tetragonal phase. It ended 0.36 Å rms from the pure tetragonal phase, with 3 atoms over 0.7 Å from its sites, and 20% of the way to the polar phase."}}, "lowest_free_path_found": {"search": "PET-MAD relaxed 6 paths, towards 1 reversed state. The one that was kept, by its r²SCAN+rVV10 top, began as the route with the layers changing roles, taken as a moving front. It has 2 high summits in PET-MAD, of which r²SCAN+rVV10 refined 1.", "barrier_meV_per_formula_unit": {"r²SCAN+rVV10": 3.5, "PBEsol": 6.6}, "r²SCAN+rVV10": {"barrier_eV_per_cell": 0.11, "barrier_over_the_lowest_uniform_one": 0.15, "rows_of_oxygen_at_the_top": {"under a fifth of the way": 8, "on their way": 8, "over four fifths of the way": 0}}, "top": {"r²SCAN+rVV10": {"a_b_c_A": [5.33, 4.995, 5.051], "volume_per_cation_site_A3": 33.61, "by_element": {"Al": {"coordination": 4.8, "bond_A": 1.891, "bader_charge_e": 2.59}, "Zr": {"coordination": 6.0, "bond_A": 2.114, "bader_charge_e": 2.69}, "Ta": {"coordination": 5.7, "bond_A": 1.992, "bader_charge_e": 3.03}, "O": {"coordination": 2.8, "bond_A": 2.061, "bader_charge_e": -1.36}}, "mean_anion_shifts_from_fluorite_A": {"tetragonal_along_a": 0.425, "polar_along_c": 0.124, "antipolar_along_c": 0.217}}, "gap_eV": {"r²SCAN+rVV10": 4.26, "HSE06": 5.39}}}, "changes": {"from": "ZrO2, stress-free", "the barrier to uniform reversal with the layers changing roles, in meV per formula unit": {"methods_agree_on_the_sign": "yes among these, but there is no value in LDA", "note": "The other case's record lists a doubt on this."}, "the barrier on the lowest free path found, in meV per formula unit": {"r²SCAN+rVV10": -38.7, "PBEsol": -35.0, "methods_agree_on_the_sign": "yes among these, but there is no value in r²SCAN and LDA", "note": "The two paths lead to different reversed states, by different routes, which the methods can rank differently. The two paths differ in kind, as only one has its rows in step at its top."}}, "r²SCAN+rVV10_structure_at_the_top_with_the_layers_changing_roles": {"cell_A": [[10.946, 0.0, 0.0], [0.0, 9.924, 0.0], [0.0, 0.0, 10.132]], "fractional_positions": {"Al": "0.0263 0.9967 0.0076; 0.4739 0.2589 0.2815; 0.5397 0.4904 0.5107; 0.7873 0.7560 0.0144", "Zr": "0.0188 0.0011 0.5148; 0.9832 0.2349 0.2531; 0.9818 0.2459 0.7715; 0.0166 0.4993 0.0141; 0.0129 0.4976 0.5146; 0.9772 0.7605 0.2521; 0.9776 0.7642 0.7746; 0.2318 0.0052 0.2640; 0.2333 0.0009 0.7678; 0.2780 0.2566 0.0284; 0.2809 0.2544 0.5146; 0.2228 0.4925 0.7648; 0.2727 0.7552 0.0071; 0.2614 0.7505 0.5120; 0.5058 0.0009 0.0241; 0.5223 0.0154 0.5039; 0.4837 0.2555 0.7693; 0.5230 0.5022 0.0266; 0.4824 0.7504 0.2752; 0.7269 0.9956 0.2582; 0.7217 0.9826 0.7863; 0.7703 0.2432 0.0099; 0.7701 0.2430 0.5095; 0.7725 0.7514 0.5136", "Ta": "0.2186 0.5061 0.2667; 0.4724 0.7381 0.7491; 0.7211 0.4986 0.2627; 0.7231 0.5030 0.7630", "O": "0.1636 0.1282 0.1179; 0.0919 0.1216 0.3671; 0.1725 0.1115 0.6114; 0.0730 0.0994 0.8623; 0.0841 0.3897 0.1713; 0.1770 0.3931 0.4140; 0.0819 0.3768 0.6607; 0.1585 0.3720 0.9153; 0.1693 0.6198 0.1151; 0.0744 0.6128 0.3549; 0.1708 0.6054 0.6056; 0.0757 0.6119 0.8584; 0.0731 0.9001 0.1563; 0.1563 0.8766 0.4032; 0.0886 0.8757 0.6584; 0.1542 0.8770 0.9131; 0.4294 0.1601 0.1258; 0.3464 0.1394 0.3614; 0.4149 0.1249 0.6251; 0.3341 0.1299 0.8799; 0.3325 0.3887 0.1828; 0.4386 0.3645 0.4316; 0.3312 0.3566 0.6789; 0.4153 0.3745 0.9230; 0.4234 0.6481 0.1081; 0.3208 0.6372 0.3489; 0.4315 0.6265 0.5992; 0.3280 0.6370 0.8513; 0.3371 0.8913 0.1413; 0.4041 0.8749 0.4117; 0.3303 0.8522 0.6663; 0.4152 0.8645 0.8961; 0.6700 0.1083 0.1036; 0.5889 0.1407 0.3622; 0.6675 0.1091 0.6148; 0.5784 0.1087 0.8659; 0.5780 0.3828 0.1852; 0.6815 0.4011 0.4249; 0.5798 0.3930 0.6637; 0.6623 0.3848 0.9076; 0.6768 0.6151 0.1139; 0.5776 0.6067 0.3684; 0.6725 0.6111 0.6145; 0.5682 0.6121 0.8505; 0.5701 0.8946 0.1796; 0.6562 0.8805 0.4161; 0.5774 0.8702 0.6708; 0.6678 0.8665 0.9380; 0.9219 0.1262 0.0926; 0.8395 0.1267 0.3572; 0.9220 0.1456 0.6061; 0.8218 0.1436 0.8461; 0.8280 0.3736 0.1687; 0.9257 0.3550 0.4121; 0.8276 0.3834 0.6659; 0.9099 0.3710 0.9150; 0.9187 0.6485 0.0903; 0.8267 0.6242 0.3532; 0.9215 0.6447 0.6098; 0.8112 0.6406 0.8574; 0.8155 0.8492 0.1683; 0.9095 0.8679 0.4106; 0.8351 0.8754 0.6634; 0.9095 0.8796 0.9255"}}, "notes_on_the_results": {"doubts": ["In LDA the band with the layers changing roles settled on another way than in r²SCAN+rVV10, so its top (24.9 meV per formula unit) isn't counted as this route's barrier.", "In r²SCAN no saddle was found near the free path's top, so it has no value there.", "The structure found as the free path's top lies no higher than an end of its path in LDA (6.1 meV per formula unit) and HSE06 (-2.0 meV per formula unit), so it's no top there, and isn't given as a barrier."]}, "run_times": ["tighter r²SCAN+rVV10 relaxations of the phases in our DFT code, 11 runs (96 atoms): 47 to 301 s each on 8 vCPUs (AMD EPYC, AMD EPYC 9755, Intel Xeon).", "one route's r²SCAN+rVV10 relaxations and elastic bands in our DFT code, with starts and steps from PET-MAD, 3 runs (96 atoms): 891 to 1,364 s each on 8 vCPUs (AMD EPYC, Intel Xeon).", "a search for paths with PET-MAD, and its r²SCAN+rVV10 saddles in our DFT code, 2 runs (96 atoms): 587 to 809 s each on 8 vCPUs (AMD EPYC, Intel Xeon).", "r²SCAN+rVV10 single points in our DFT code, with a search for lower electronic states and Bader charges (96 atoms): 2,208 s on 8 vCPUs (Intel Xeon).", "the phases, bands and saddle relaxed again in r²SCAN, in our DFT code, with steps from PET-MAD (96 atoms): 944 s on 8 vCPUs (AMD EPYC).", "tighter r²SCAN relaxations of the phases in our DFT code (96 atoms): 267 s on 8 vCPUs (Intel Xeon).", "r²SCAN single points in our DFT code, with a search for lower electronic states (96 atoms): 277 s on 8 vCPUs (AMD EPYC).", "the phases, bands and saddle relaxed again in PBEsol, in our DFT code, with steps from PET-MAD (96 atoms): 681 s on 8 vCPUs (AMD EPYC).", "tighter PBEsol relaxations of the phases in our DFT code (96 atoms): 251 s on 8 vCPUs (Intel Xeon).", "PBEsol single points in our DFT code, with a search for lower electronic states (96 atoms): 91 s on 8 vCPUs (AMD EPYC).", "the phases, bands and saddle relaxed again in LDA, in our DFT code, with steps from PET-MAD (96 atoms): 2,841 s on 8 vCPUs (Intel Xeon).", "tighter LDA relaxations of the phases in our DFT code (96 atoms): 208 s on 8 vCPUs (Intel Xeon).", "LDA single points in our DFT code, with a search for lower electronic states (96 atoms): 92 s on 8 vCPUs (AMD EPYC).", "HSE06 single points in our DFT code, with a search for lower electronic states (96 atoms): 1,235 s on 16 vCPUs (AMD EPYC).", "r²SCAN+rVV10 single points in our DFT code, with a search for lower electronic states and Berry phases (96 atoms): 579 s on 8 vCPUs (AMD EPYC).", "r²SCAN single points in our DFT code, with a search for lower electronic states and Berry phases (96 atoms): 550 s on 8 vCPUs (AMD EPYC).", "PBEsol single points in our DFT code, with a search for lower electronic states and Berry phases (96 atoms): 147 s on 8 vCPUs (AMD EPYC).", "LDA single points in our DFT code, with a search for lower electronic states and Berry phases (96 atoms): 181 s on 8 vCPUs (Intel Xeon).", "r²SCAN+rVV10 single points in our DFT code, with a search for lower electronic states (96 atoms): 589 s on 8 vCPUs (Intel Xeon).", "HSE06 single points in our DFT code, with a search for lower electronic states, 2 runs (96 atoms): 18 to 111 s each on one H100."]}